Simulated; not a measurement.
{"formula": "Ru2TiSn", "space_group": "Fm-3m", "property": "point defect", "of": {"defect": "As on Sn's site"}, "method": {"name": "DD-RSH-CAM supercell at one k-point, with the atoms held where r²SCAN left them after a search in PBEsol, and corrected for its size", "program": "VASP 6.6.1, with our DFT code for the band gap and the permittivities, and pydefect 0.10.1 for the correction", "known_error": "Seventeen donors' levels were 0.19 eV from measured ones on average, but the six deeper than 0.1 eV were 0.4 off and the worst 1.7."}, "notes": ["Only the nearest neighbours are listed, so longer bonds may be left out.", "A shallow level's depth isn't the hybrid's own, since the model takes its mass and permittivity from the study in r²SCAN.", "The remaining notes are on the crystal's structure and ground state.", "In an intermetallic compound, boride, carbide or silicide of a transition metal, the gap in r²SCAN can be too wide as well as too narrow."], "caution": "Some of these results are doubtful; see the notes after them.", "structure": {"cell": {"a": 6.252}, "sites": [["Ru", "8c", 0.25, 0.25, 0.25], ["Ti", "4a", 0, 0, 0], ["Sn", "4b", 0.5, 0.5, 0.5]], "relaxed_in": "r²SCAN", "starting_structure": "a calculated one from the Materials Cloud three-dimensional crystals database, as copied in the data set Massive Atomic Diversity"}, "values": {"host_band_gap_eV": 0.42, "stable_charges": [1, 0], "further_charges_may_be_stable": true, "transition_levels": [{"charges": "+1/0", "above_valence_band_eV": 0.42, "below_conduction_band_eV": 0.0, "kind": "shallow donor"}]}, "ground_state": {"method": "r²SCAN", "program": "our DFT code", "energy_above_hull_meV_per_atom": 0, "magnetic_order": "none"}, "notes_on_the_results": {"notes": ["Those differ slightly, which adds to the error of any difference between the runs, and can by itself fail a check.", "Charges from +1 to −1 were calculated, in a supercell of 52 atoms whose images lie 9.9 Å apart. There, at one mean-value k-point, away from Γ, VASP relaxed ten defect structures with PBEsol, and then, with r²SCAN, the best at each charge that the defect held. A relaxation stops, often at its first step in the second functional, once it is predicted to gain under 4 meV more in the first or 8 meV in the second, and that gain is counted. One that runs out of steps may have up to 50 meV left. The size correction (after Kumagai and Oba) uses a static permittivity of 58, from our DFT code's perturbation theory with r²SCAN. That functional gives this crystal a direct gap of only 0.23 eV, so the permittivity is a rough one, from a coarse k-mesh that avoids the points of high symmetry.", "VASP then ran DD-RSH-CAM on two of the defect's structures and on the perfect cell, with the atoms held. Those are the states that were stable in r²SCAN or might become so, and the hybrid hasn't tested any other charge. The valence-band top is the perfect cell's highest level, moved by r²SCAN's step from its k-point to the true top, and the gap of 0.4 eV is DD-RSH-CAM's by our DFT code. These values leave out spin–orbit coupling, which hardly changes the ground state's gap. DD-RSH-CAM's share of exact exchange falls from 100% at short range to 3% at long range, which is the inverse of the crystal's electronic permittivity, and is half way between at 0.3 Å. Where a band edge is made of d levels whose shell isn't full, DD-RSH-CAM's gap can be far too wide: by 1 to 3 eV in the monoxides from MnO to NiO (Liu et al., 2020, J. Phys.: Condens. Matter 32, 015502). In our tests it is 0.7 eV too wide in TiO₂, whose shell is empty, and in LiCoO₂, whose cobalt has no moment, it is 6.5 eV where HSE06 gives 4.2.", "As the Fermi level rises through the gap, the defect's charge goes from +1 to 0. (+1/0) is shallow: no deeper state of its electron was found, and a hydrogen-like model with a calculated band mass of 0.69 free-electron masses binds it by under 0.01 eV. No negative state was found to be stable in the gap.", "Counting from the valence-band top, the study from r²SCAN's energies, in HSE06's gap of 0.7 eV, has (+1/0) shallow, under 0.01 eV from the conduction-band bottom by a hydrogen-like model.", "At a charge of +1, it has 8 Ru at 2.63 Å and 6 Ti at 3.13 Å, where Sn had 8 Ru at 2.71 Å and 6 Ti at 3.13 Å.", "In DD-RSH-CAM some of the charge is in a band at a charge of 0, so that state is left out.", "This method can miss carriers that trap themselves on low-spin Co in its oxides, so it may miss one on Ru here, and a shallow level may in truth be deep. At a charge of −1 the extra electrons spread widely from each of the search's usual starting structures that settled in PBEsol, whose conduction band lies too low. So four distorted starting structures were relaxed again at a k-point where that band lies 0.22 eV higher. None gave a settled structure with those electrons localised in the gap. A DX centre isn't ruled out.", "These further numbers aren't settled. A state at a charge of 0 isn't counted, since some of the charge is in a band. If it is counted, then by DD-RSH-CAM's own states, at +1 and 0, (+1/0) lies 0.02 eV below the conduction-band bottom. The energy of so spread an electron depends on the cell. At its one k-point, the perfect crystal's lowest empty level lies 0.15 eV above the conduction-band bottom, and the electron gains up to 0.07 eV by exchange with itself."]}, "run_times": {"this_property": ["Our DFT code, r²SCAN DFPT permittivity and Born charges with their ground state (4 atoms, 9×9×9 k-mesh, 22×22×22 k-mesh for the density and further k-points of its own for the field's response): 58 s on 4 vCPUs (AMD EPYC).", "Our DFT code, RPA@r²SCAN dielectric matrix at one q-point with its ground state (4 atoms, 2×2×2 k-mesh, 548 empty bands, 150 eV screening cutoff): 6 s on 4 vCPUs (AMD EPYC).", "Our DFT code, DD-RSH-CAM single point (4 atoms, 6×6×6 k-mesh): 15 s on 16 vCPUs (AMD EPYC).", "Our DFT code, DD-RSH-CAM's screened stand-in single point with band energies (4 atoms, 6×6×6 k-mesh, bands at 2 k-points): 28 s on 16 vCPUs (AMD EPYC).", "Our DFT code, r²SCAN single point (4 atoms, 5×5×5 k-mesh): 4 s on 4 vCPUs (Intel Xeon Platinum 8259CL).", "Our DFT code, HSE06 single point (4 atoms, 6×6×6 k-mesh): 9 s on 16 vCPUs (AMD EPYC).", "Our DFT code, HSE06 single point with band energies (4 atoms, 6×6×6 k-mesh, bands at 2 k-points): 22 s on 16 vCPUs (AMD EPYC).", "Our DFT code, r²SCAN single point with band energies (4 atoms, 7×7×7 k-mesh, bands at 4 k-points): 4 s on 4 vCPUs (AMD EPYC).", "Our DFT code, r²SCAN DFPT permittivity and Born charges with their ground state (4 atoms, 5×5×5 k-mesh): 42 s on 4 vCPUs (AMD EPYC).", "Our DFT code, r²SCAN DFPT Γ-point phonons with their ground state (4 atoms, 5×5×5 k-mesh): 69 s on 4 vCPUs (AMD EPYC).", "pydefect, finite-size charge corrections, 10 runs: 2 to 3 s each on 4 vCPUs (AMD EPYC), summing to 25 s.", "Its runs, timed or not, include those on the perfect crystal, and the semilocal search for the defect's structures."]}}